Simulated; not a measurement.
{"formula": "CaHg2Cl6", "space_group": "P-1", "property": "relaxed structure and formation energy", "method": {"name": "r²SCAN+rVV10", "program": "dft", "known_error": "On layered crystals in our tests, it missed measured formation enthalpies by 0.08 eV per atom and volumes by 1.9% on average. Its competing phases and elements may have used any of our builds. Put on one zero, their energies agreed within 0.13 meV per atom in nine of ten, but about one magnetic run in fifty ended in another state."}, "notes": ["The values with spin–orbit coupling rest on a further run, with no atom moved. All the others leave it out.", "The hull is built from a list of measured and predicted phases of these elements, in the same method. Most of those were relaxed by a learned potential and then loosely by DFT, which in a few left the potential's cell as it was.", "A label such as Cl1 counts that element's sites, in the structure's order.", "The formation energy is relative to fcc Ca, solid Hg and Cl₂ molecules.", "Our list of phases has no other structure of this formula, so none was compared.", "The gap of a halide in r²SCAN+rVV10 is typically 25 to 35% too narrow, by our tests."], "values": {"formation_energy_eV_per_atom": -1.47, "energy_above_hull_meV_per_atom": 30, "cohesive_energy_eV_per_atom": 2.76, "band_gap_eV": 3.11, "gap_is_direct": true, "least_direct_gap_eV": 3.11, "density_g_per_cm3": 4.43, "volume_Å3_per_atom": 27.25, "magnetic_order": "none", "formation_energy_with_spin_orbit_eV_per_atom": -1.464, "band_gap_with_spin_orbit_eV": 3.09, "least_direct_gap_with_spin_orbit_eV": 3.09, "dimensions_of_bonding": 2, "is_polar": false, "nearest_neighbours_Å": {"Hg–Cl": 2.38, "Ca–Cl": 2.69}, "neighbours": {"Ca": "6 Cl (2 at 2.69, 2 at 2.70 and 2 at 2.79 Å) [CaCl₆ octahedron, angles 84 to 96°]", "Hg": "6 Cl (2 at 2.38 to 2.39 and 4 at 2.85 to 3.04 Å, the nearest two 176° apart)", "Cl1": "2 Hg at 2.39 and 3.02 Å and 1 Ca at 2.79 Å", "Cl2": "3 Hg (1 at 2.38, 1 at 2.97 and 1 at 3.04 Å)", "Cl3": "2 Ca at 2.69 and 2.70 Å and 1 Hg at 2.85 Å"}, "shortest_distances_of_other_pairs_Å": {"Hg–Hg": 3.97}, "lowest_mixture_of_other_formulas": [{"formula": "HgCl2", "space_group": "Pnma", "share_of_atoms": 0.667, "formation_energy_eV_per_atom": -0.845, "structure_is_from": "the Materials Project"}, {"formula": "CaCl2", "space_group": "Pbca", "share_of_atoms": 0.333, "formation_energy_eV_per_atom": -2.808, "structure_is_by_analogy": true}], "energy_above_that_mixture_meV_per_atom": 30}, "structure": {"cell": {"a": 4.004, "b": 6.54, "c": 9.616, "alpha": 77.77, "beta": 86.99, "gamma": 86.01}, "sites": [["Ca", "1a", 0, 0, 0], ["Hg", "2i", 0.3482, 0.4091, 0.3308], ["Cl", "2i", 0.0471, 0.4042, 0.8359], ["Cl", "2i", 0.2533, 0.754, 0.4997], ["Cl", "2i", 0.4668, 0.1016, 0.1608]], "relaxed_in": "r²SCAN+rVV10", "before_relaxation": {"source": "a calculated one from the Alexandria database", "space_group": "P-1", "cell": {"a": 4.128, "b": 6.943, "c": 9.947, "alpha": 79.14, "beta": 87.35, "gamma": 83.26}, "sites": [["Ca", "1a", 0, 0, 0], ["Hg", "2i", 0.3678, 0.4212, 0.3167], ["Cl", "2i", 0.0223, 0.387, 0.8389], ["Cl", "2i", 0.2353, 0.7378, 0.5233], ["Cl", "2i", 0.4603, 0.1086, 0.1494]]}}, "notes_on_the_results": {"notes": ["DFT reaches this structure both by itself and after a learned potential has taken the relaxation's first steps. No distortion of lower symmetry was looked for, except any that an order of spins or orbitals brings, so the crystal may be unstable against one.", "Through its 6 Cl, Ca shares edges with 2 Ca, and corners with 8 Hg. Through its 6 Cl, Hg shares edges with 4 Hg, and corners with 4 Ca.", "The strongest bonds, judged by their lengths, form layers, and the shortest contact between those is Hg–Cl at 3.04 Å.", "The CaCl₂ in the mixture lies 10 meV per atom below a measured form, which is in space group Pnnm (COD 1011280).", "No moments survive from a start with parallel spins.", "The band gap is direct, at Γ."]}, "run_times": {"relaxation_and_ground_state": ["The learned potential PET-MAD, first guess at the structure, which DFT may not use (9 atoms): 11 s on 4 vCPUs (AMD EPYC).", "r²SCAN+rVV10 single point, 3 runs (9 atoms): from 22 s (36 k-points, spin-polarised) to 25 s (24 k-points) on 4 vCPUs (Intel Xeon), summing to 69 s.", "r²SCAN+rVV10 relaxation, 4 runs (9 atoms): from 8 s (24 k-points, 6 steps) to 13 s (36 k-points, 9 steps) on 16 vCPUs, summing to 42 s.", "r²SCAN+rVV10 single point with band energies (9 atoms, 36 k-points, bands at 152 k-points): 8 s on 16 vCPUs (Intel Xeon).", "r²SCAN+rVV10 single point with band energies (9 atoms, 36 k-points, bands at 7 k-points): 35 s on 4 vCPUs (Intel Xeon).", "r²SCAN+rVV10+SOC single point with band energies (9 atoms, 24 k-points, bands at 11 k-points): 9 s on 16 vCPUs (AMD EPYC).", "Together these used 23 vCPU-minutes."]}}